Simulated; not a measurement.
{"formula": "C8H13NO2", "space_group": "P2_1", "property": "refractive index and optical absorption", "method": {"name": "r²SCAN+rVV10 by independent particles, moved to HSE06's gap, without excitons, local fields, phonons or spin–orbit coupling", "program": "dft", "known_error": "In our tests on three crystals of molecules or rare-gas atoms the refractive index was 6 to 9% too high, partly because their relaxed cells are denser than the measured ones."}, "notes": ["Local fields, which are strong in a molecule or a molecular ion, would lower the index most along its bonds, and can halve the birefringence, though they hardly changed a carbonate's.", "The onsets rest on HSE06's gap, which is too narrow in such crystals, and leave out excitons, which lower a real edge and so take back much of that error, or reverse it. In our two tests, that gap lay 0.3 and 0.4 eV above the measured edge of absorption.", "Coordinates of k are in the reciprocal axes of the conventional cell.", "The remaining notes are on the crystal's structure and ground state.", "In a crystal of molecules, the gap in r²SCAN+rVV10 was typically 35 to 45% narrower than by G₀W₀ in our tests."], "values": {"refractive_index_at_long_wavelengths": 1.59, "electronic_permittivity": 2.53, "refractive_index_at_589_nm": 1.6, "refractive_index_at_589_nm_by_polarisation": {"at 43° from c": 1.53, "along b": 1.62, "at 36° from a": 1.67}, "birefringence_at_long_wavelengths": 0.135, "birefringence_at_589_nm": 0.143, "abbe_number": 60, "onset_of_direct_absorption_at_1_per_μm_eV": 5.51, "onset_above_band_gap_eV": 0.36, "onset_of_direct_absorption_at_10_per_μm_eV": 6.93, "direct_absorption_at_589_nm_per_μm": 0, "efficiency_of_an_ideal_solar_cell_0.5_μm_thick_by_direct_absorption_percent": 0.0}, "structure": {"cell": {"a": 4.893, "b": 7.696, "c": 10.579, "beta": 97.34}, "sites": [["C", "2a", 0.0266, 0, 0.0043], ["C", "2a", 0.0744, 0.0476, 0.145], ["C", "2a", 0.1273, 0.2787, 0.4369], ["C", "2a", 0.2465, 0.4184, 0.3603], ["C", "2a", 0.373, 0.0194, 0.2042], ["C", "2a", 0.4311, 0.828, 0.2342], ["C", "2a", 0.4451, 0.1311, 0.3242], ["C", "2a", 0.4556, 0.3243, 0.2928], ["H", "2a", 0.0581, 0.4689, 0.8019], ["H", "2a", 0.0119, 0.1825, 0.1572], ["H", "2a", 0.1066, 0.8709, -0.0123], ["H", "2a", 0.0837, 0.4745, 0.2916], ["H", "2a", 0.1926, 0.5006, 0.0326], ["H", "2a", 0.1322, 0.091, 0.9476], ["H", "2a", 0.1761, 0.0114, 0.4507], ["H", "2a", 0.2966, 0.7816, 0.3018], ["H", "2a", 0.336, 0.526, 0.4189], ["H", "2a", 0.3503, 0.593, 0.6293], ["H", "2a", 0.3556, 0.3058, 0.7241], ["H", "2a", 0.3928, 0.7479, 0.1486], ["H", "2a", 0.4897, 0.5658, 0.8628], ["O", "2a", 0.052, 0.7994, 0.4919], ["O", "2a", 0.3934, 0.8868, 0.7768], ["N", "2a", 0.2437, 0.1255, 0.4144]], "relaxed_in": "r²SCAN+rVV10", "starting_structure": "a measured one from the Crystallography Open Database"}, "ground_state": {"method": "r²SCAN+rVV10", "program": "dft", "energy_above_hull_meV_per_atom": 119, "magnetic_order": "none"}, "notes_on_the_results": {"notes": ["Every transition is moved up by 1.37 eV, which makes the least direct gap 5.27 eV, as in HSE06. The band gap in HSE06 is 5.15 eV, and without phonons nothing is absorbed between the two.", "The transition across r²SCAN+rVV10's least direct gap, at the zone-boundary point k = (0.5, 0, 0), is weak: its Kane energy 2|p|²/m is 0.01 eV, as a mean over polarisations. The first transition at that point whose mean Kane energy is 1 eV or more lies 1.63 eV higher.", "Some polarisation reaches 1 per μm at 5.42 eV, and at 5.94 eV all of them do, a spread of 0.52 eV. The first polarisation lies along b and the last along b, 0° apart. In between, the strongest absorption falls back to 0.19 per μm, at 5.74 eV.", "Up to 12 eV, the mean ε₂, smoothed by 0.1 eV, has peaks of 2.0 at 7.3 eV and 0.89 at 8.5 eV.", "The remaining notes are on the crystal's structure and ground state.", "Its volume ends 8% smaller than in the measured structure from which it began. The calculation leaves out thermal and zero-point expansion."]}, "run_times": {"this_property": ["HSE06 single point with band energies (48 atoms, 16 k-points, bands at 4 k-points): 28 s on 16 vCPUs (AMD EPYC).", "r²SCAN+rVV10 single point with independent-particle optics (48 atoms, 54 k-points, 167 bands, k·p interpolation between the k-points): 37 s on 16 vCPUs (Intel Xeon).", "r²SCAN+rVV10 single point with independent-particle optics (48 atoms, 54 k-points, 1 k-point for the optics, 69 empty bands): 29 s on 16 vCPUs (Intel Xeon).", "Together these used 25 vCPU-minutes."]}}